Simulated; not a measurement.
{"formula": "MgTa2N3", "space_group": "P6_3/mcm", "property": "orbital make-up of the electronic states", "method": {"name": "r²SCAN, with Löwdin's projections of the states", "program": "our DFT code", "known_error": "In our tests on 61 crystals, our DFT code and VASP agreed within 0.05 eV on a centre and 1 point on a share nine times in ten, but another choice of orbitals often changes a share by 10 to 60% of itself, and typically moves a centre by 0.1 eV, or by 0.3 for an early metal's d and 0.7 for a metal's p."}, "notes": ["Our DFT code projects the states on free atoms' orbitals, made orthogonal by Löwdin's method, and our own script averages over energy, so counts and shares are approximate.", "A shell's centre is the mean energy of the middle 80% of its filled states, over all its element's atoms, and its marks are the means around their 10% and 90% points. Its count includes its share of the bonds, so a formally empty shell has one too.", "What a shell has below the lowest energy that is counted, as in the 2s bands of N, O and F, is left out, so its count can be short.", "Energies are from the Fermi level, and states are counted down to −12 eV. A shell may have gaps between its marks, so its centre is a mean and needn't be a level. Weight in a distant band can pull a mark far out, and the centre too.", "Densities of states are of both spins, and are converged to about 5%, except beside narrow peaks and in dips. Those at the Fermi level are averaged over about 0.1 eV, so beside a steep edge they take in its tail.", "The rest of the states lies in shells that aren't named, such as most elements' outer s, or in no orbital, as between the atoms. Most metals' empty p shells aren't projected on, so their neighbours' counts and shares take in part of that weight.", "These states are calculated without spin–orbit coupling, which would split Ta 5d."], "caution": "The crystal's structure or ground state is in some doubt; see the notes after the results.", "values": {"filled_shells": {"Ta 5d": {"electrons_per_atom": 3.2, "centre_eV": -4.81, "lower_mark_eV": -8.1, "upper_mark_eV": -1.3}, "N 2p": {"electrons_per_atom": 4.3, "centre_eV": -5.82, "lower_mark_eV": -8.1, "upper_mark_eV": -3.8}}, "states_at_the_fermi_level_per_eV_per_atom": 0.004, "mean_states_per_eV_per_atom_in_ranges_from_the_fermi_level": {"−1.5 to 0 eV": 0.13, "−0.3 to 0 eV": 0.004, "0 to 0.3 eV": 0.034, "0 to 1.5 eV": 0.28}, "shares_at_the_fermi_level_percent": {"Ta 5d": 82, "N 2p": 12, "the rest": 6}, "states_at_the_fermi_level_per_eV_per_atom_of_its_element": {"Ta 5d": 0.01, "N 2p": 0.001}}, "structure": {"cell": {"a": 5.207, "c": 10.445}, "sites": [["Mg", "4d", "1/3", "2/3", 0], ["Ta", "2b", 0, 0, 0], ["Ta", "6g", 0.3359, 0, 0.25], ["N", "12k", 0.3288, 0, 0.6197]], "relaxed_in": "r²SCAN", "starting_structure": "a calculated one from the Materials Project"}, "ground_state": {"method": "r²SCAN", "program": "our DFT code", "energy_above_hull_meV_per_atom": 0, "magnetic_order": "none"}, "notes_on_the_results": {"notes": ["Within 1.5 eV of the Fermi level the density of states, per eV and atom and averaged over about 0.1 eV, is highest (0.50) at +1.15 eV. Within 1.5 eV of the Fermi level it is lowest (0.002) at −0.10 eV.", "The remaining notes are on the crystal's structure and ground state.", "The ground state's bands, in r²SCAN, touch or overlap only slightly, and that functional can close a real gap."]}, "run_times": {"this_property": ["Our DFT code, r²SCAN single point with density of states (24 atoms, 256 k-points, 1,575-point k-mesh for the density of states): 18 s on 16 vCPUs (AMD EPYC)."]}}